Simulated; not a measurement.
{"formula": "AlAs", "space_group": "P6_3/mmc", "property": "lattice thermal conductivity", "of": {"temperature_K": 300}, "method": {"name": "the phonons' Boltzmann equation with three-phonon, four-phonon and isotope scattering but none by electrons, and wave-like tunnelling between branches, on forces from r²SCAN", "program": "The DFT code, phono3py 4.13 and FourPhonon 1.3, with our own scripts for the force constants", "known_error": "In our test on six metals, against the lattice's part in published calculations that have the electrons' scattering, three came within 15% and three were about 2 to 4 times too high, and four carbides and nitrides that we checked for their high values were 4 to 9 times too high."}, "notes": ["The conductivity is a mean over directions, for the perfect lattice as it is at 0 K, whether or not that survives to this temperature.", "The force constants were fitted to the forces in 84 randomly displaced supercells, without the long-range forces of Born charges, which need a gap.", "In r²SCAN the crystal has no gap, or one of under 0.1 eV. Heat that electrons carry, which is most of a good metal's, is left out, and so is their scattering of phonons. In our test, InAs, InSb and black phosphorus, whose calculated gaps are under 0.1 eV, came within 13% of their measured conductivities. Cu, TiC and θ-TaN came within 15% of the lattice's part in published calculations that have that scattering, but W was 4 times as high. Al was about 2 to 3.5 times as high as published even without it. TiN, HfN, TaC and NbC, which were checked for their high values, were 4 to 9 times as high as published lattice parts.", "The strongest bonds set the cubic forces' share, which says little of a loosely held atom.", "The carriers' medians are weighted by the heat that each mode carries, and that of the free path needn't be the product of the other two. These medians follow whichever modes still carry the heat, so more scattering can raise them.", "Branches are counted from the lowest at each wavevector.", "The phonons' mesh has 3,971 wavevectors, and a listed mode's share of the heat is that of all its equivalent wavevectors together. The modes nearest Γ also stand for the longer waves that the mesh misses, so their shares, and those of the lowest frequencies, depend on the mesh.", "Tunnelling between branches is in the conductivity, and is left out of the shares of the heat and of the medians.", "The grains' walls are taken to scatter every phonon. The values by axis within one grain have the bulk crystal's tunnelling.", "The heat capacity and the diffusivity too are the vibrations' alone.", "The supercells' electrons are smeared by 0.2 eV, which weakens any anomaly that comes from the Fermi surface.", "Wavevectors q are in the reciprocal axes of the conventional cell.", "The remaining notes are on the crystal's structure and ground state.", "A real form can lie above another if it is made at high pressure or temperature. DFT can also misrank two forms, as r²SCAN puts rutile above anatase, and hcp Co above bcc."], "caution": "Some of these results are doubtful; see the notes after them.", "structure": {"cell": {"a": 3.761, "c": 5.902}, "sites": [["Al", "2a", 0, 0, 0], ["As", "2c", "1/3", "2/3", 0.25]], "relaxed_in": "r²SCAN", "starting_structure": "a calculated one from the Materials Project"}, "values": {"conductivity_W_per_m_K": 4.5, "conductivity_by_axis_W_per_m_K": {"a": 3.8, "b": 3.8, "c": 5.9}, "isotopically_pure_conductivity_W_per_m_K": 4.5, "conductivity_in_100_nm_grains_W_per_m_K": 3.7, "conductivity_by_axis_within_one_100_nm_grain_W_per_m_K": {"a": 3.0, "b": 3.0, "c": 5.1}, "frequency_below_which_heat_is_carried_in_100_nm_grains_cm-1": {"50%": 111, "90%": 227}, "percent_of_heat_by_the_lowest_three_branches_in_100_nm_grains": 57, "lattice_thermal_diffusivity_mm2_per_s": 2.1, "isochoric_heat_capacity_MJ_per_m3_K": 2.13, "heat_carriers": {"median_free_path_nm": 7.5, "median_speed_km_per_s": 2.9, "median_lifetime_ps": 2.6, "percent_of_heat_capacity_that_carries_half_the_heat": 4.3}, "frequency_below_which_heat_is_carried_cm-1": {"50%": 96, "90%": 219}, "percent_of_heat_by_frequency_cm-1": {"0 to 25": 4, "25 to 50": 20, "50 to 75": 13, "75 to 100": 15, "100 to 125": 12, "125 to 150": 11, "150 to 175": 8, "175 to 200": 5, "200 to 225": 5, "225 to 250": 4, "over 250": 5}, "percent_of_heat_by_branch": {"1": 14, "2": 24, "3": 26, "4": 7, "5": 7, "6": 5, "7 to 12": 17}, "modes_that_carry_the_most_heat": [{"branch": 2, "at": "q = (1/19, 0, 1/11)", "equivalent_wavevectors": 12, "frequency_cm-1": 26, "speed_km_per_s": 3.3, "lifetime_ps": 67, "percent_of_heat": 4.6}, {"branch": 3, "at": "q = (1/19, 0, 0)", "equivalent_wavevectors": 6, "frequency_cm-1": 31, "speed_km_per_s": 5.7, "lifetime_ps": 37, "percent_of_heat": 4.4}, {"branch": 2, "at": "q = (1/19, 0, 0)", "equivalent_wavevectors": 6, "frequency_cm-1": 18, "speed_km_per_s": 3.2, "lifetime_ps": 58, "percent_of_heat": 2.1}, {"branch": 3, "at": "q = (0, 0, 1/11)", "equivalent_wavevectors": 2, "frequency_cm-1": 31, "speed_km_per_s": 5.8, "lifetime_ps": 42, "percent_of_heat": 1.9}, {"branch": 3, "at": "q = (1/19, 0, 1/11)", "equivalent_wavevectors": 12, "frequency_cm-1": 40, "speed_km_per_s": 5.3, "lifetime_ps": 7.8, "percent_of_heat": 1.4}, {"branch": 3, "at": "q = (1/19, 1/19, 0)", "equivalent_wavevectors": 6, "frequency_cm-1": 53, "speed_km_per_s": 5.3, "lifetime_ps": 14, "percent_of_heat": 1.1}, {"branch": 3, "at": "q = (2/19, 1/19, 1/11)", "equivalent_wavevectors": 24, "frequency_cm-1": 82, "speed_km_per_s": 5.0, "lifetime_ps": 4.5, "percent_of_heat": 1.0}, {"branch": 3, "at": "q = (1/19, 1/19, 1/11)", "equivalent_wavevectors": 12, "frequency_cm-1": 57, "speed_km_per_s": 5.3, "lifetime_ps": 6.1, "percent_of_heat": 0.9}], "heat_capacity_weighted_anharmonic_linewidth_percent_of_frequency": 4.6, "cubic_forces_at_classical_thermal_displacements_percent_of_harmonic": 20, "four_phonon_percent_of_heat_carrying_phonons_scattering": 7, "tunnelling_percent_of_conductivity": 6}, "measured": ["Measured on AlAs (F-43m): thermal conductivity 91 W/(m K) (300 K, handbook value).", "Measured on AlAs (F-43m): thermal conductivity 84 W/(m K) (bulk, approximate value).", "Measured on AlAs (F-43m): thermal conductivity 0.91 W/(cm K).", "Measured on AlAs (F-43m): thermal conductivity 0.9 W/(cm K) (300 K, lattice part).", "Measured on AlAs (zincblende, F-43m): thermal conductivity 91 W/(m K) (298 K).", "Measured on AlAs (zincblende, F-43m): thermal conductivity 0.8 W/(cm K), or 80 W/(m K).", "Measured on AlAs (F-43m): thermal conductivity 0.8 W/(cm K) (300 K)."], "ground_state": {"method": "r²SCAN", "program": "dft", "energy_above_hull_meV_per_atom": 318, "magnetic_order": "none"}, "notes_on_the_results": {"notes": ["The conductivity would be 8% higher without four-phonon scattering, and unchanged in the relaxation-time approximation.", "Our own correction for the longest sound waves, which phono3py's mesh samples poorly, gives 6% of the conductivity.", "Tunnelling isn't calculated again for the mean values without four-phonon scattering, with one isotope of each element and in grains, but is held at 0.25 W/(m K).", "By the fitted force constants, the lowest optical mode at Γ is 168 cm⁻¹, moving the atoms mostly perpendicular to c, with 100% of its kinetic energy on As; and the lowest mode of the waves that double the cell, at A, is 79 cm⁻¹, moving the atoms mostly perpendicular to c, with 65% of its kinetic energy on As and 35% on Al.", "At 300 K its phonons are strongly damped. Heat then also shifts their frequencies, which is left out, and can change the value by a third or more.", "A separate calculation of its harmonic spectrum, by frozen waves, found no imaginary mode at its own wavevectors.", "The remaining notes are on the crystal's structure and ground state.", "The crystal lies 318 meV per atom above another structure of this formula, a measured one (COD 1540257) in space group F-43m."]}, "run_times": {"this_property": ["Drawing of randomly displaced supercells: 1 s on 4 vCPUs (AMD EPYC).", "r²SCAN single point, 80 runs: from 7 s (16 atoms, 80 k-points) to 49 s (32 atoms, 96 k-points) on 16 vCPUs (AMD EPYC), summing to 21 min.", "r²SCAN single point, 8 runs (16 atoms, 4×4×4 k-mesh): 23 to 26 s each on 4 vCPUs (AMD EPYC), summing to 3.2 min.", "phono3py and FourPhonon, phonon Boltzmann transport with three-phonon scattering and randomly sampled four-phonon processes, after a fit of force constants to given forces (4 atoms, 3,971 three-phonon q-points): 3.3 min on 16 vCPUs (Intel Xeon).", "Together these used 6.8 vCPU-hours."]}}